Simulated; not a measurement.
{"formula": "InGaThBr6", "space_group": "P-31c", "property": "band gap", "method": {"name": "HSE06, without phonons or spin–orbit coupling, but for the values that name the coupling", "program": "dft", "known_error": "In our tests on 31 oxides and halides of Zn, Cd, Ga, In, Ge, Sn or Sb, HSE06's gap was nearly always narrower than the measured one, by 0.55 eV on average."}, "notes": ["The change that spin–orbit coupling makes to the gap is from HSE06 made self-consistent with it."], "structure": {"cell": {"a": 7.721, "c": 13.042}, "sites": [["In", "2b", 0, 0, 0], ["Ga", "2c", "1/3", "2/3", 0.25], ["Th", "2d", "2/3", "1/3", 0.25], ["Br", "12i", 0.0216, 0.3719, 0.6263]], "relaxed_in": "r²SCAN+rVV10", "starting_structure": "a calculated one from the Alexandria database"}, "values": {"band_gap_eV": 3.48, "gap_type": "indirect", "valence_top_at": "Γ", "conduction_bottom_at": "M", "least_direct_gap_eV": 3.71, "least_direct_gap_at": "Γ", "band_gap_with_spin_orbit_eV": 3.42, "least_direct_gap_with_spin_orbit_eV": 3.65}, "ground_state": {"method": "r²SCAN+rVV10", "program": "dft", "energy_above_hull_meV_per_atom": 84, "band_gap_eV": 2.92, "band_gap_with_spin_orbit_eV": 2.8, "magnetic_order": "none"}, "run_times": {"this_property": ["HSE06 single point with band energies (18 atoms, 18 k-points, bands at 3 k-points): 39 s on 32 vCPUs (Intel Xeon).", "HSE06 single point (18 atoms, 12 k-points): 14 s on 16 vCPUs (AMD EPYC).", "HSE06+SOC single point (18 atoms, 12 k-points): 42 s on 32 vCPUs (AMD EPYC).", "Together these used 47 vCPU-minutes."]}}